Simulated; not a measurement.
{"formula": "ZrCuSi2", "space_group": "I4/mmm", "property": "orbital make-up of the electronic states", "method": {"name": "r²SCAN, with Löwdin's projections of the states", "program": "our DFT code", "known_error": "In our tests on 61 crystals, our DFT code and VASP agreed within 0.05 eV on a centre and 1 point on a share nine times in ten, but another choice of orbitals often changes a share by 10 to 60% of itself, and typically moves a centre by 0.1 eV, or by 0.3 for an early metal's d and 0.7 for a metal's p."}, "notes": ["Our DFT code projects the states on free atoms' orbitals, made orthogonal by Löwdin's method, and our own script averages over energy, so counts and shares are approximate.", "A shell's centre is the mean energy of the middle 80% of its filled states, over all its element's atoms, and its marks are the means around their 10% and 90% points. Its count includes its share of the bonds, so a formally empty shell has one too.", "Energies are from the Fermi level, and states are counted down to −12 eV, or −17 for Zr 4d and Si 3p. A shell may have gaps between its marks, so its centre is a mean and needn't be a level. Weight in a distant band can pull a mark far out, and the centre too.", "Densities of states are of both spins, and are converged to about 5%, except beside narrow peaks and in dips. Those at the Fermi level are averaged over about 0.1 eV, so beside a steep edge they take in its tail.", "The rest of the states lies in shells that aren't named, such as most elements' outer s, or in no orbital, as between the atoms. Most metals' empty p shells aren't projected on, so their neighbours' counts and shares take in part of that weight."], "caution": "The crystal's structure or ground state is in some doubt; see the notes after the results.", "values": {"filled_shells": {"Zr 4d": {"electrons_per_atom": 3.3, "centre_eV": -2.74, "lower_mark_eV": -7.2, "upper_mark_eV": -0.7}, "Cu 3d": {"electrons_per_atom": 9.7, "centre_eV": -3.91, "lower_mark_eV": -5.2, "upper_mark_eV": -2.5}, "Si 3p": {"electrons_per_atom": 2.9, "centre_eV": -3.49, "lower_mark_eV": -7.4, "upper_mark_eV": -1.0}}, "states_at_the_fermi_level_per_eV_per_atom": 0.29, "mean_states_per_eV_per_atom_in_ranges_from_the_fermi_level": {"−1.5 to 0 eV": 0.43, "−0.3 to 0 eV": 0.25, "0 to 0.3 eV": 0.35, "0 to 1.5 eV": 0.31}, "shares_at_the_fermi_level_percent": {"Si 3p": 43, "Zr 4d": 42, "Cu 3d": 6, "the rest": 8}, "states_at_the_fermi_level_per_eV_per_atom_of_its_element": {"Zr 4d": 0.49, "Cu 3d": 0.076, "Si 3p": 0.25}}, "structure": {"cell": {"a": 3.714, "c": 17.992}, "sites": [["Zr", "4e", 0, 0, 0.116], ["Cu", "4d", 0, 0.5, 0.25], ["Si", "4c", 0, 0.5, 0], ["Si", "4e", 0, 0, 0.3328]], "relaxed_in": "r²SCAN", "starting_structure": "a calculated one from the Alexandria database"}, "ground_state": {"method": "r²SCAN", "program": "our DFT code", "energy_above_hull_meV_per_atom": 89, "magnetic_order": "none"}, "notes_on_the_results": {"notes": ["Within 1.5 eV of the Fermi level the density of states, per eV and atom and averaged over about 0.1 eV, is highest (0.69) at the lower end of that range. Within 1.5 eV of the Fermi level it is lowest (0.23) at +0.65 eV.", "The remaining notes are on the crystal's structure and ground state.", "Another structure of this formula, one from the Materials Project in space group P4/nmm, lies 66 meV per atom below the crystal."]}, "run_times": {"this_property": ["Our DFT code, r²SCAN single point with density of states (8 atoms, 10×10×10 k-mesh, 18×18×18 k-mesh for the density of states): 24 s on 16 vCPUs (Intel Xeon)."]}}